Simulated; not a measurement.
{"formula": "NbS3", "space_group": "P2_1/c", "property": "orbital make-up of the electronic states", "method": {"name": "r²SCAN+rVV10, with Löwdin's projections of the states", "program": "our DFT code", "known_error": "In our tests on 61 crystals, our DFT code and VASP agreed within 0.05 eV on a centre and 1 point on a share nine times in ten, but another choice of orbitals often changes a share by 10 to 60% of itself, and typically moves a centre by 0.1 eV, or by 0.3 for an early metal's d and 0.7 for a metal's p."}, "notes": ["Our DFT code projects the states on free atoms' orbitals, made orthogonal by Löwdin's method, and our own script averages over energy, so counts and shares are approximate.", "A shell's centre is the mean energy of the middle 80% of its filled states, over all its element's atoms, and its marks are the means around their 10% and 90% points. Its count includes its share of the bonds, so a formally empty shell has one too.", "Energies are from the valence-band top, and states are counted down to −17 eV. A shell may have gaps between its marks, so its centre is a mean and needn't be a level. Weight in a distant band can pull a mark far out, and the centre too.", "The shares of the highest filled and the lowest empty state are means over any states that are degenerate with them. Those within 0.3 eV can differ, since a flatter band nearby can outweigh that state.", "The rest of the states lies in shells that aren't named, such as most elements' outer s, or in no orbital, as between the atoms. Most metals' empty p shells aren't projected on, so their neighbours' counts and shares take in part of that weight."], "caution": "The crystal's structure or ground state is in some doubt; see the notes after the results.", "values": {"filled_shells": {"Nb 4d": {"electrons_per_atom": 4.0, "centre_eV": -3.41, "lower_mark_eV": null, "upper_mark_eV": -0.3}, "S 3p": {"electrons_per_atom": 4.3, "centre_eV": -4.22, "lower_mark_eV": -7.0, "upper_mark_eV": -1.8}}, "shares_within_0.3_eV_of_the_valence_band_top_percent": {"Nb 4d": 73, "S 3p": 23, "the rest": 4}, "shares_within_0.3_eV_of_the_conduction_band_bottom_percent": {"S 3p": 53, "Nb 4d": 38, "the rest": 9}, "shares_of_the_highest_filled_state_percent": {"Nb 4d": 69, "S 3p": 27, "the rest": 4}, "shares_of_the_lowest_empty_state_percent": {"S 3p": 54, "Nb 4d": 36, "the rest": 10}}, "structure": {"cell": {"a": 6.755, "b": 4.995, "c": 18.222, "beta": 90.07}, "sites": [["Nb", "4e", 0.0973, 0.1346, 0.1723], ["Nb", "4e", 0.3508, 0.6351, 0.3231], ["S", "4e", 0.1144, 0.6348, 0.2184], ["S", "4e", 0.1328, 0.0729, 0.9184], ["S", "4e", 0.1324, 0.6701, 0.9219], ["S", "4e", 0.3661, 0.135, 0.272], ["S", "4e", 0.3763, 0.1646, 0.5928], ["S", "4e", 0.3772, 0.5673, 0.5937]], "relaxed_in": "r²SCAN+rVV10", "starting_structure": "a calculated one from the Open Quantum Materials Database"}, "ground_state": {"method": "r²SCAN+rVV10", "program": "our DFT code", "energy_above_hull_meV_per_atom": 21, "magnetic_order": "none"}, "notes_on_the_results": {"notes": ["Part of Nb 4d lies far down, among the s bands, which pull its lower mark down to −9.7 eV, so that isn't given as a value.", "The remaining notes are on the crystal's structure and ground state.", "The crystal lies 21 meV per atom above another structure of this formula, one from the Materials Project in space group P2_1/m.", "In r²SCAN+rVV10, a gap as narrow as this crystal's is often half the real one, or less."]}, "run_times": {"this_property": ["Our DFT code, r²SCAN+rVV10 single point with density of states (32 atoms, 90 k-points, 264-point k-mesh for the density of states): 97 s on 16 vCPUs (AMD EPYC)."]}}